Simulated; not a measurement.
{"film": "amorphous In–Ga–Zn oxide (In:Ga:Zn = 1:2:1)", "defect": "one added H", "method": "Plane-wave PAW DFT in VASP 6.6.1, with the potentials In_d, Ga_d_GW, Zn, O and H, at 450 eV, in a periodic amorphous cell of about 72 metal atoms, made self-consistent at the one k-point (¼, ¼, ¼). Each run begins with a rough one in PBEsol, which in a charged cell gives a BRMIX warning, as it starts from neutral atoms. Every run is a single point at a structure that r²SCAN relaxed in our DFT code, in a cell that a learned potential had quenched. A defect's structure is a minimum from a search about one site. It needn't be the lowest there, nor its charge the stable one. The cell has one defect for about 100 O, and a uniform background cancels any charge. Its O are matched to the perfect film's by the least movement, which also names any vacant site, and a distance from the defect is from the nearest of that site and its H. r²SCAN and LAK are meta-GGAs, and HSE06 is a screened hybrid. A shift is a core electron's binding energy, as XPS sees it, less its element's mean in the perfect cell. An initial-state shift has no hole, and is that of the depth of r²SCAN's 1s level, for the metals too. A shift with the hole comes from the cost in total energy of taking an electron from one atom's O 1s, In 3d, Ga 2p or Zn 2p shell and out of the cell, while the valence electrons relax, without spin, and the atoms and the other core electrons are held. That cost less the 1s level's depth is set against its mean over eight O, or two atoms of that metal, drawn at random from the perfect cell, and the difference is added to the initial-state shift. A defect's cell is aligned with the perfect one on the levels of the half of the atoms that lie furthest from the defect. The atoms described are any hydroxyl's O, the nearest metal to any H on metal and, where electrons are trapped, the nearby metal or pair of metals whose spheres gain most s electrons in r²SCAN. Beside an H, those must also match the metals that hold the electrons in our DFT code. If that leaves no O or no metal, the most changed one is added, which is that within 4 Å whose 1s level the defect moves most, up or down. In, Ga and Zn count as bonded to O within 2.65, 2.35 and 2.5 Å, and to H within 2.45, 2.2 and 2.25, and H to O within 1.3.", "film's_making": "The film is modelled by 8 cubic, periodic and stoichiometric cells of 171 atoms, with no surface and no hydrogen of their own. A learned potential cooled each from a melt, at 10 K/ps from 1,900 to 700 K, at no pressure. r²SCAN relaxed the cells to zero pressure, though a cube keeps a shear stress of about 1 GPa, and aged them: it put a vacancy (neutral, and +2) or a proton at each O, or a hydride beside each metal atom, relaxed, undid that and relaxed again, and kept any form that was over 0.04 eV lower with no O–O or metal–metal bond. A wider search can still find lower ones. A sputtered or ALD film isn't made so, and its structure may differ.", "known_errors": "An initial-state shift can have the wrong sign beside a defect: in our first 450 or so defects, r²SCAN's hole added 0.4 to 1.0 eV at a hydroxyl, and took 0.3 to 1.0 eV from a metal with trapped electrons, 0.2 ± 0.1 from a hydride's metal and 0.1 ± 0.2 from an O beside a vacancy. Beside a charged defect that was alone, with no free carriers, the shifts would be roughly 0.2 eV higher for each positive charge and lower for each negative one, which can be 100% of them, and that isn't added. The few drawn atoms leave the zero of the shifts with a hole unsure by about 0.04 eV, or 8% of a shift of 0.5 eV. In five defects' cells, a cutoff of 600 eV or four k-points moved r²SCAN's shifts by at most 0.01 eV, or 2% of their mean size. Between gases, such shifts were within about 5% of those of PySCF with all electrons, though each metal had only two or three gases. No larger cell was tried, and no second code has repeated a film.", "lab_check": "Against hydroxyls' measured O 1s shifts in eight crystalline hydroxides and oxyhydroxides, r²SCAN's were 14% (0.16 eV) off on average, mostly too small, which passes our bar of 25%. LAK's and HSE06's were 12% off. In amorphous InGaZnO₄, ZnGa₂O₄ and ZnAl₂O₄, seven separations of O 1s from a metal's line, less the same in that metal's own oxide, were 92% (0.23 eV) off in r²SCAN, which misses that bar, though the sources themselves scatter by 0.1 to 0.3 eV. The shifts of metal–metal bonds in GaSe and InSe had the right sign and were 33% too small, but are too few for a test. No shift at a vacancy or a hydride was checked.", "series": "XPS shifts: added H atoms in amorphous In–Ga–Zn oxide (In:Ga:Zn = 1:2:1)", "cell": {"name": "cell 3, site 118", "atoms_with_no_defect": "In18 Ga36 Zn18 O99", "side_Å": 12.83, "film's_density_g/cm³": 5.66}, "charge": "−1", "hydrogen_is": "H on metal", "atoms_within_4_Å_of_the_defect_or_described_below,_by_their_numbers_in_this_cell,_xyz_in_Å": "H 171: 0.00 0.00 0.00; Zn 69: 0.70 -0.29 1.50; In 7: 0.98 -0.71 -1.57; O 141: -0.86 -2.20 -0.60; In 0: -2.35 -0.99 0.14; O 118: 0.13 2.69 0.40; O 110: 2.00 1.16 -1.50; O 105: -0.48 0.85 2.60; O 84: 2.62 -0.03 1.10; O 113: -0.37 0.08 -2.96; Zn 62: -1.50 2.24 1.31; O 165: -2.87 1.00 0.65; Ga 49: 1.04 2.68 -1.20; O 162: 0.86 -2.10 2.14; O 123: 1.95 -2.40 -0.69; In 15: 0.40 -3.36 0.59; O 83: -2.94 -0.91 -1.92; O 146: -2.34 -1.71 2.28; Ga 51: -1.76 -1.17 -3.31; Ga 25: 3.46 -1.84 0.38; Ga 44: -0.97 1.78 -3.38; Zn 65: -1.80 -0.26 3.53; In 10: 3.76 1.26 -0.41", "about_this_form": ["This form came from a search for H on metal, which usually isn't the lowest at this charge: in r²SCAN a hydroxyl beside a metal–metal bond is often lower."], "atoms": [{"line": "O 1s of atom 141", "is": "the most changed O within 4 Å", "neighbours_(and_how_many_O_each_metal_has)": "In at 2.05 Å (5 O), In at 2.09 Å (6 O), Zn at 2.10 Å (4 O), In at 2.56 Å (5 O)", "from_the_defect_Å": 2.44, "in_the_perfect_film": "Zn at 2.05 Å (4 O), In at 2.09 Å (5 O), In at 2.20 Å (5 O), In at 2.26 Å (6 O)", "moved_from_there_Å": 1.37, "initial-state_shift_in_r²SCAN_eV": -0.53, "of_which_the_change_from_the_perfect_film_eV": -0.81, "shift_with_the_hole_eV": {"r²SCAN": -0.85, "LAK": -0.88, "HSE06": -0.86}}, {"line": "Zn 2p of atom 69", "is": "the nearest metal to an H on metal", "neighbours": "O at 1.92, 1.97 and 1.98 Å; H at 1.68 Å; nearest metal Ga at 3.04 Å", "from_the_defect_Å": 1.68, "in_the_perfect_film": "O at 1.93, 1.95, 1.97 and 2.05 Å; nearest metal Ga at 2.99 Å", "moved_from_there_Å": 0.15, "initial-state_shift_in_r²SCAN_eV": 0.44, "of_which_the_change_from_the_perfect_film_eV": 0.44, "shift_with_the_hole_eV": {"r²SCAN": 0.08, "LAK": 0.06, "HSE06": 0.07}}], "other_atoms_within_4_Å": {"columns": "the atom (and its neighbours), its distance from the defect in Å, its initial-state shift in r²SCAN, and the change in that from the perfect film, in eV", "rows": ["In 7 (5 O and 1 H, was 5 O) 1.98 0.46 0.11", "In 0 (5 O) 2.56 0.02 -0.06", "O 118 (InGaZn) 2.72 -0.44 -0.06", "O 110 (In2Ga) 2.76 -0.24 -0.16", "O 105 (GaZn3) 2.78 0.32 -0.14", "O 84 (InGa2Zn) 2.84 -0.17 -0.07", "O 113 (InGa2) 2.99 0.16 0.03", "Zn 62 (5 O) 3.00 -0.25 -0.03", "O 165 (InZn3) 3.11 0.15 0.07", "Ga 49 (4 O) 3.11 -0.46 -0.03", "O 162 (InGaZn) 3.12 -0.79 0.03", "O 123 (In3Ga) 3.17 0.65 -0.11", "In 15 (6 O) 3.43 -0.14 -0.43", "O 83 (In2Ga) 3.63 -0.65 -0.22", "O 146 (InGaZn) 3.69 0.15 -0.06", "Ga 51 (4 O) 3.93 -0.41 -0.15", "Ga 25 (5 O) 3.94 0.03 -0.08", "Ga 44 (4 O) 3.94 -0.16 -0.06", "Zn 65 (4 O) 3.97 -0.05 -0.06", "In 10 (6 O) 3.99 -0.02 -0.08"]}, "initial-state_shifts_in_r²SCAN_of_the_cell's_99_O": {"mean_change_from_the_perfect_film_of_the_11_within_4_Å_eV": -0.14, "greatest_eV": {"here": 0.78, "at_the_same_sites_in_the_perfect_film": 0.86}, "number_over_+0.8_eV": {"here": 0, "at_the_same_sites_in_the_perfect_film": 1}}, "rough_addition_to_the_shifts_beside_the_defect_if_it_were_alone,_with_no_background_or_free_carriers,_as_a_point_charge_in_the_film's_calculated_static_permittivity_eV": -0.21, "mean_seconds_for_one_hole_on_16_vCPUs,_with_the_last_two_starting_from_r²SCAN's_orbitals": {"the start in PBEsol": 266, "r²SCAN": 504, "LAK": 509, "HSE06": 3148}, "run_times": ["r²SCAN ground state, with core levels and field gradients, in VASP, 2 runs (171 to 172 atoms): 589 to 829 s each on 16 vCPUs (Intel Xeon).", "single points with a core hole in r²SCAN, then LAK, then HSE06, in VASP, 2 runs (172 atoms): 4,185 to 4,674 s each on 16 vCPUs (AMD EPYC, Intel Xeon).", "LAK ground state, with core levels and field gradients, in VASP (172 atoms): 747 s on 16 vCPUs (AMD EPYC).", "HSE06 ground state, with core levels and field gradients, in VASP (172 atoms): 2,791 s on 16 vCPUs (Intel Xeon)."]}